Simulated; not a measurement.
{"formula": "LaHfAu2Ga2", "space_group": "P-6m2", "property": "Mössbauer parameters", "of": {"nucleus": "197Au"}, "method": {"name": "r²SCAN", "program": "dft", "known_error": "Those of linear gold(I) were 11 to 38% too small, and those of square-planar gold(III) up to 1.9 mm/s off, most of all where the measured one is near zero. These runs use the DFT code's usual PAW data, as the ground state did."}, "notes": ["The hyperfine field rests on the calculated magnetic order, leaves out its orbital and dipolar parts, which can be as large, and isn't given as a value. It has hardly been tested at this nucleus, and may be several times off.", "Spin–orbit coupling is left out, which can move the gradients at and beside Hf and Au. In our tests it moved some heavy elements' by next to nothing, and Bi's in Bi₂Se₃ by over half.", "The gradients are those of the magnetic state, whose order, uneven filling of the orbitals or slight distortion can give a site a gradient or an asymmetry that the structure's symmetry forbids.", "The line was fitted to shifts from −1.47 to +2.45 mm/s, so one outside that range may be further off."], "caution": "The crystal's structure or ground state is in some doubt; see the notes after the results.", "structure": {"cell": {"a": 4.439, "c": 7.365}, "sites": [["La", "1a", 0, 0, 0], ["Hf", "1b", 0, 0, 0.5], ["Au", "2h", "1/3", "2/3", 0.2979], ["Ga", "2i", "2/3", "1/3", 0.2962]], "relaxed_in": "r²SCAN", "starting_structure": "a calculated one from the Open Quantum Materials Database"}, "values": {"sites": {"Au": {"isomer_shift_mm_per_s": null, "quadrupole_splitting_mm_per_s": 2.62, "Vzz_1e21_V_per_m2": 24.7, "asymmetry": 0, "Vzz_axis": "along c", "contact_hyperfine_field_T": null}}}, "ground_state": {"method": "r²SCAN", "program": "dft", "energy_above_hull_meV_per_atom": 14, "magnetic_order": "ferromagnetic"}, "notes_on_the_results": {"notes": ["The parameters are for atoms at rest. Velocities are for the γ ray of 77.3 keV. The splitting has the sign of eQVzz, for the ground level's tabulated quadrupole moment Q of +547 mb (Stone, IAEA, INDC(NDS)-0833, 2021).", "At Au the isomer shift comes out as +4.31 mm/s.", "At Au the calculation gives a contact hyperfine field of −5.8 T, counted as positive along the crystal's net spin moment.", "By Löwdin's projections in the DFT code, Au's d orbitals hold 9.50 electrons, and dxy + dx²−y² − (dxz + dyz)/2 − dz² is −0.07, with z along the axis of Vzz. These counts move charge from anions to cations, so they compare only between sites with like neighbours, and to about 0.03 electron. A positive imbalance makes Vzz more positive, but uneven p orbitals, which aren't counted, often outweigh it.", "The isomer shift is against a source in Pt, from the density at the nucleus by a straight line that is fitted to the measured shifts of 12 sites. It misses those by nearly a fifth of their range, so the shift isn't given as a value.", "The remaining notes are on the crystal's structure and ground state.", "DFT often gives a metal weak moments that the real one lacks, so this one's may not be real."]}, "run_times": {"this_property": ["r²SCAN single point with electric field gradients (6 atoms, 3,971 k-points, spin-polarised): 3.9 min on 4 vCPUs (Intel Xeon).", "r²SCAN single point with electric field gradients on a coarser k-mesh as a check, 3 runs (6 atoms, 1,764 k-points, spin-polarised): 1.9 to 4.5 min each on 4 vCPUs (Intel Xeon), summing to 9.2 min.", "r²SCAN search for the lowest filling of the orbitals with electric field gradients on a coarser k-mesh as a check (6 atoms, 1,764 k-points, spin-polarised): 4.3 min on 4 vCPUs (Intel Xeon).", "r²SCAN single point (6 atoms, 968 k-points, spin-polarised): 1.9 min on 4 vCPUs (AMD EPYC).", "Together these used 78 vCPU-minutes."]}}